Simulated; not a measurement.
{"material": "Au(001) on B-ended NbB₂(0001) (aluminium diboride structure)", "family": "metal films on borides", "design": {"metal": "Au(001)", "substrate": "NbB2(0001):B"}, "interface": "Au(001) on B-ended NbB₂(0001) (aluminium diboride structure)", "metal_structure": "fcc", "model": "A clean film on a clean face, at 0 K. It is strained to a common cell with at least six of its atoms to a layer, and never to a smaller one or a multiple of that, even where the two lattices match, so it usually meets the face at many different sites. The work of adhesion is the work to part them, or twice the metal's surface energy if that is less. The contact angle follows from it by the Young–Dupré equation.", "method": "r²SCAN+rVV10 with PAW at 450 eV, in the DFT code. The learned potential PET-MAD searched for the face's reconstruction and the film's placing, and DFT relaxed the lowest that it found, with the ceramic's lower half held and the film's outer layers rigid. There is no dipole correction. The metal's surface energy is for the film's own strain, by r²SCAN+rVV10, with its own PAW datasets and a smooth cutoff centred on 420 eV. The crystal was strained in the plane as the film is, and its planes' spacing was relaxed. A slab of eight such planes, with one cell in the plane and so no room to reconstruct, was relaxed, and counted from that crystal. With no strain that method gives 1.38 J/m², against 1.39 at 450 eV in the DFT code. Each material's crystal, the ceramic's surface energy and an insulator's band edges were calculated once beforehand, and aren't among this design's timed runs. The crystals and edges are from the DFT code, and a surface energy whose method isn't given above is from the DFT code.", "check_against_measurements": {"summary": "The work of adhesion was compared with published wetting, mostly read at second hand (Samsonov 1973, Passerone 2006 and 2007, and others). Nearly all is of liquid drops, whose works were divided by 0.78, the median ratio of the liquids' measured tensions to the calculated surface energies. On 18 pairs, changes were 1.21 J/m² off, against 1.36 for predicting none. All 18 were calculated to wet fully, though 13 were measured at over 90°, perhaps on oxidised faces. Each value is then twice the metal's surface energy, whatever the substrate. With one disputed pair, Cu on TiB₂, the method is no better than predicting no change. The height is unchecked. Those pairs are all on TiB₂, ZrB₂ and HfB₂, so the other borides are unchecked, as are films of Sb, Bi and compounds.", "properties": {"work of adhesion": {"bar": "missed, with an error in a change of 1.21 J/m² where at most 0.45 was allowed, and 55% of signs right where 80% were needed", "least_change_taken_as_resolved": "1.3 J/m²"}}}, "caution": "Some of these results are doubtful; see the notes after them.", "work_of_adhesion_J_per_m2": 2.51, "work_to_part_J_per_m2": 2.51, "work_to_part_before_sides_relax_J_per_m2": 2.63, "work_to_part_by_PET_MAD_J_per_m2": 1.77, "given_back_as_sides_relax_J_per_m2": {"film": 0.09, "ceramic": 0.02}, "contact_angle_degrees": 45, "metal_surface_energy_J_per_m2": 1.48, "ceramic_surface_energy_mean_of_both_faces_J_per_m2": 3.32, "first_layer_above_highest_ceramic_atom_angstrom": 2.04, "first_layer_to_nearest_ceramic_atom": {"Au–B": {"least_angstrom": 2.21, "mean_angstrom": 2.24, "film_atoms": 11, "film_atoms_near_the_least": 11, "near_means_within_angstrom": 0.35}, "Au–Nb": {"least_angstrom": 3.81, "mean_angstrom": 3.97, "film_atoms": 11, "film_atoms_near_the_least": 11, "near_means_within_angstrom": 0.35}}, "in_the_top_angstrom_of_a_cell_of_the_bare_face": "2 B", "area_angstrom2": 99.9, "film_principal_strains": [0.0691, 0.0101], "angle_as_laid_between_film_shortest_in_plane_bond_and_face_shortest_repeat_degrees": 13.9, "k_mesh": [3, 3, 1], "structure_relaxed_by_PET_MAD": {"cell_angstrom": [[-4.65, 8.053, 0.0], [-7.749, -8.053, 0.0], [0.0, 0.0, 27.326]], "elements": ["B", "B", "B", "B", "B", "B", "B", "B", "B", "B", "B", "B", "B", "B", "B", "B", "B", "B", "B", "B", "B", "B", "B", "B", "Nb", "Nb", "Nb", "Nb", "Nb", "Nb", "Nb", "Nb", "Nb", "Nb", "Nb", "Nb", "B", "B", "B", "B", "B", "B", "B", "B", "B", "B", "B", "B", "B", "B", "B", "B", "B", "B", "B", "B", "B", "B", "B", "B", "Nb", "Nb", "Nb", "Nb", "Nb", "Nb", "Nb", "Nb", "Nb", "Nb", "Nb", "Nb", "B", "B", "B", "B", "B", "B", "B", "B", "B", "B", "B", "B", "B", "B", "B", "B", "B", "B", "B", "B", "B", "B", "B", "B", "Nb", "Nb", "Nb", "Nb", "Nb", "Nb", "Nb", "Nb", "Nb", "Nb", "Nb", "Nb", "Au", "Au", "Au", "Au", "Au", "Au", "Au", "Au", "Au", "Au", "Au", "Au", "Au", "Au", "Au", "Au", "Au", "Au", "Au", "Au", "Au", "Au", "Au", "Au", "Au", "Au", "Au", "Au", "Au", "Au", "Au", "Au", "Au", "Au", "Au", "Au", "Au", "Au", "Au", "Au", "Au", "Au", "Au", "Au"], "positions_angstrom": [[-9.29, -1.794, 13.624], [-7.734, 0.907, 13.68], [-6.213, 3.579, 13.646], [-7.759, -4.484, 13.675], [-6.201, -1.784, 13.667], [-4.645, 0.893, 13.657], [-3.096, 3.569, 13.662], [-10.848, 0.882, 13.691], [-4.68, -4.458, 13.682], [-3.083, -1.781, 13.714], [-1.558, 0.883, 13.664], [-4.644, 6.263, 13.645], [-7.742, -0.883, 13.675], [-6.194, 1.799, 13.656], [-4.667, 4.464, 13.718], [-6.211, -3.576, 13.622], [-4.655, -0.885, 13.66], [-3.107, 1.79, 13.664], [-9.298, -3.587, 13.665], [-9.301, 1.802, 13.686], [-7.758, 4.472, 13.649], [-1.536, -0.898, 13.639], [-7.764, -6.276, 13.68], [-10.821, -0.912, 13.681], [-9.294, 0.012, 12.023], [-7.752, 2.693, 12.019], [-6.201, 5.37, 11.999], [-7.75, -2.682, 12.04], [-6.194, 0.017, 12.008], [-4.656, 2.683, 12.007], [-10.86, -2.695, 12.036], [-6.205, -5.378, 12.026], [-4.64, -2.671, 12.034], [-3.095, 0.002, 12.005], [-9.306, -5.385, 12.011], [-7.748, -8.06, 12.02], [-9.299, -1.791, 10.342], [-7.754, 0.898, 10.338], [-6.205, 3.582, 10.334], [-7.75, -4.474, 10.342], [-6.2, -1.788, 10.341], [-4.65, 0.897, 10.336], [-3.1, 3.579, 10.337], [-10.848, 0.893, 10.34], [-4.656, -4.47, 10.345], [-3.1, -1.787, 10.339], [-1.546, 0.892, 10.336], [-4.645, 6.262, 10.338], [-7.75, -0.894, 10.341], [-6.205, 1.793, 10.336], [-4.65, 4.472, 10.339], [-6.202, -3.577, 10.342], [-4.65, -0.894, 10.336], [-3.1, 1.788, 10.335], [-9.3, -3.58, 10.341], [-9.302, 1.792, 10.34], [-7.756, 4.476, 10.338], [-1.545, -0.897, 10.334], [-7.747, -6.266, 10.338], [-10.844, -0.898, 10.345], [-9.299, 0.0, 8.665], [-7.749, 2.684, 8.665], [-6.199, 5.369, 8.665], [-7.749, -2.684, 8.665], [-6.199, -0.0, 8.665], [-4.65, 2.684, 8.665], [-3.1, 5.369, 8.665], [-6.199, -5.369, 8.665], [-4.65, -2.684, 8.665], [-3.1, 0.0, 8.665], [-1.55, 2.684, 8.665], [0.0, 0.0, 8.665], [-9.3, -1.79, 6.991], [-7.75, 0.895, 6.991], [-6.2, 3.579, 6.991], [-7.75, -4.474, 6.991], [-6.2, -1.79, 6.991], [-4.65, 0.895, 6.991], [-3.1, 3.579, 6.991], [-10.85, 0.895, 6.991], [-4.65, -4.474, 6.991], [-3.1, -1.79, 6.991], [-1.55, 0.895, 6.991], [-4.65, 6.264, 6.991], [-7.749, -0.894, 6.991], [-6.199, 1.79, 6.991], [-4.649, 4.474, 6.991], [-6.199, -3.579, 6.991], [-4.649, -0.894, 6.991], [-3.099, 1.79, 6.991], [-9.298, -3.579, 6.991], [-9.298, 1.79, 6.991], [-7.749, 4.474, 6.991], [-1.549, -0.894, 6.991], [-7.749, -6.263, 6.991], [-10.848, -0.894, 6.991], [-9.299, 0.0, 5.5], [-7.749, 2.685, 5.5], [-6.199, 5.369, 5.5], [-7.749, -2.684, 5.5], [-6.199, 0.0, 5.5], [-4.65, 2.685, 5.5], [-10.849, -2.684, 5.5], [-6.199, -5.369, 5.5], [-4.65, -2.684, 5.5], [-3.1, 0.0, 5.5], [-9.299, -5.369, 5.5], [-7.749, -8.053, 5.5], [-15.372, -2.958, 15.777], [-10.406, 4.21, 15.779], [-10.063, 1.355, 15.788], [-13.084, 0.826, 15.739], [-16.384, -0.127, 15.711], [-19.197, -1.1, 15.757], [-13.337, 3.817, 15.762], [-16.166, 2.857, 15.718], [-14.781, -6.129, 15.734], [-14.37, 6.557, 15.782], [-12.504, -2.36, 15.782], [-13.632, -4.154, 17.72], [-16.531, -4.889, 17.778], [-8.292, 0.261, 17.787], [-11.346, -0.434, 17.78], [-14.252, -1.164, 17.717], [-17.194, -1.927, 17.8], [-11.828, 2.473, 17.794], [-14.802, 1.674, 17.823], [-17.729, 1.057, 17.828], [-12.392, 5.391, 17.881], [-15.339, 4.655, 17.804], [-15.419, -3.025, 19.776], [-10.628, 4.296, 19.776], [-10.065, 1.367, 19.776], [-13.024, 0.635, 19.776], [-15.982, -0.097, 19.776], [-18.941, -0.829, 19.776], [-13.587, 3.564, 19.776], [-16.546, 2.832, 19.776], [-14.855, -5.954, 19.776], [-14.151, 6.492, 19.776], [-12.46, -2.293, 19.776], [-13.658, -4.124, 21.826], [-16.616, -4.856, 21.826], [-8.303, 0.269, 21.826], [-11.262, -0.463, 21.826], [-14.221, -1.195, 21.826], [-17.18, -1.927, 21.826], [-11.826, 2.466, 21.826], [-14.785, 1.733, 21.826], [-17.743, 1.001, 21.826], [-12.389, 5.394, 21.826], [-15.348, 4.662, 21.826]]}, "structure_relaxed_by_DFT": {"cell_angstrom": [[-4.65, 8.053, 0.0], [-7.749, -8.053, 0.0], [0.0, 0.0, 27.326]], "elements": ["B", "B", "B", "B", "B", "B", "B", "B", "B", "B", "B", "B", "B", "B", "B", "B", "B", "B", "B", "B", "B", "B", "B", "B", "Nb", "Nb", "Nb", "Nb", "Nb", "Nb", "Nb", "Nb", "Nb", "Nb", "Nb", "Nb", "B", "B", "B", "B", "B", "B", "B", "B", "B", "B", "B", "B", "B", "B", "B", "B", "B", "B", "B", "B", "B", "B", "B", "B", "Nb", "Nb", "Nb", "Nb", "Nb", "Nb", "Nb", "Nb", "Nb", "Nb", "Nb", "Nb", "B", "B", "B", "B", "B", "B", "B", "B", "B", "B", "B", "B", "B", "B", "B", "B", "B", "B", "B", "B", "B", "B", "B", "B", "Nb", "Nb", "Nb", "Nb", "Nb", "Nb", "Nb", "Nb", "Nb", "Nb", "Nb", "Nb", "Au", "Au", "Au", "Au", "Au", "Au", "Au", "Au", "Au", "Au", "Au", "Au", "Au", "Au", "Au", "Au", "Au", "Au", "Au", "Au", "Au", "Au", "Au", "Au", "Au", "Au", "Au", "Au", "Au", "Au", "Au", "Au", "Au", "Au", "Au", "Au", "Au", "Au", "Au", "Au", "Au", "Au", "Au", "Au"], "positions_angstrom": [[-9.293, -1.792, 13.594], [-7.735, 0.91, 13.642], [-6.204, 3.581, 13.601], [-7.76, -4.487, 13.64], [-6.197, -1.78, 13.623], [-4.642, 0.892, 13.613], [-3.105, 3.573, 13.618], [-10.846, 0.886, 13.652], [-4.672, -4.46, 13.65], [-3.081, -1.786, 13.676], [-1.56, 0.885, 13.621], [-4.65, 6.265, 13.616], [-7.74, -0.881, 13.638], [-6.19, 1.797, 13.614], [-4.669, 4.468, 13.679], [-6.207, -3.577, 13.593], [-4.644, -0.89, 13.617], [-3.108, 1.79, 13.618], [-9.302, -3.588, 13.622], [-9.302, 1.798, 13.649], [-7.749, 4.471, 13.618], [-1.545, -0.9, 13.597], [-7.764, -6.279, 13.644], [-10.828, -0.909, 13.649], [-9.294, 0.007, 11.973], [-7.753, 2.692, 11.975], [-6.2, 5.368, 11.948], [-7.75, -2.684, 11.99], [-6.191, 0.012, 11.959], [-4.658, 2.678, 11.955], [-10.856, -2.692, 11.983], [-6.205, -5.376, 11.974], [-4.643, -2.678, 11.982], [-3.091, 0.004, 11.956], [-9.308, -5.381, 11.961], [-7.747, -8.061, 11.976], [-9.299, -1.791, 10.328], [-7.753, 0.898, 10.324], [-6.205, 3.581, 10.318], [-7.75, -4.475, 10.33], [-6.2, -1.788, 10.328], [-4.65, 0.896, 10.32], [-3.1, 3.578, 10.324], [-10.848, 0.892, 10.327], [-4.656, -4.472, 10.33], [-3.098, -1.788, 10.326], [-1.544, 0.89, 10.323], [-4.645, 6.262, 10.324], [-7.749, -0.894, 10.33], [-6.205, 1.794, 10.322], [-4.651, 4.472, 10.326], [-6.2, -3.578, 10.328], [-4.649, -0.894, 10.324], [-3.1, 1.787, 10.32], [-9.3, -3.581, 10.328], [-9.302, 1.792, 10.326], [-7.754, 4.475, 10.324], [-1.544, -0.897, 10.318], [-7.746, -6.267, 10.325], [-10.844, -0.897, 10.33], [-9.299, 0.0, 8.665], [-7.749, 2.684, 8.665], [-6.199, 5.369, 8.665], [-7.749, -2.684, 8.665], [-6.199, 0.0, 8.665], [-4.65, 2.684, 8.665], [-3.1, 5.369, 8.665], [-6.199, -5.369, 8.665], [-4.65, -2.684, 8.665], [-3.1, 0.0, 8.665], [-1.55, 2.684, 8.665], [0.0, 0.0, 8.665], [-9.3, -1.79, 6.991], [-7.75, 0.895, 6.991], [-6.2, 3.579, 6.991], [-7.75, -4.474, 6.991], [-6.2, -1.79, 6.991], [-4.65, 0.895, 6.991], [-3.1, 3.579, 6.991], [-10.85, 0.895, 6.991], [-4.65, -4.474, 6.991], [-3.1, -1.79, 6.991], [-1.55, 0.895, 6.991], [-4.65, 6.264, 6.991], [-7.749, -0.894, 6.991], [-6.199, 1.79, 6.991], [-4.649, 4.474, 6.991], [-6.199, -3.579, 6.991], [-4.649, -0.894, 6.991], [-3.099, 1.79, 6.991], [-9.298, -3.579, 6.991], [-9.298, 1.79, 6.991], [-7.749, 4.474, 6.991], [-1.549, -0.894, 6.991], [-7.749, -6.263, 6.991], [-10.848, -0.894, 6.991], [-9.299, 0.0, 5.5], [-7.749, 2.685, 5.5], [-6.199, 5.369, 5.5], [-7.749, -2.684, 5.5], [-6.199, 0.0, 5.5], [-4.65, 2.685, 5.5], [-10.849, -2.684, 5.5], [-6.199, -5.369, 5.5], [-4.65, -2.684, 5.5], [-3.1, 0.0, 5.5], [-9.299, -5.369, 5.5], [-7.749, -8.053, 5.5], [-15.399, -2.996, 15.749], [-10.465, 4.212, 15.753], [-10.064, 1.358, 15.747], [-13.124, 0.796, 15.692], [-16.374, -0.141, 15.658], [-19.175, -1.087, 15.709], [-13.37, 3.793, 15.712], [-16.184, 2.872, 15.664], [-14.751, -6.132, 15.688], [-14.332, 6.553, 15.752], [-12.502, -2.334, 15.752], [-13.626, -4.169, 17.626], [-16.529, -4.9, 17.685], [-8.29, 0.259, 17.696], [-11.357, -0.431, 17.688], [-14.268, -1.157, 17.623], [-17.198, -1.931, 17.714], [-11.843, 2.462, 17.699], [-14.813, 1.679, 17.726], [-17.725, 1.048, 17.733], [-12.396, 5.385, 17.772], [-15.342, 4.655, 17.717], [-15.421, -3.028, 19.626], [-10.63, 4.293, 19.626], [-10.067, 1.365, 19.626], [-13.026, 0.632, 19.626], [-15.984, -0.1, 19.626], [-18.943, -0.832, 19.626], [-13.589, 3.561, 19.626], [-16.548, 2.829, 19.626], [-14.857, -5.957, 19.626], [-14.153, 6.489, 19.626], [-12.462, -2.296, 19.626], [-13.66, -4.126, 21.676], [-16.618, -4.858, 21.676], [-8.306, 0.266, 21.676], [-11.264, -0.466, 21.676], [-14.223, -1.198, 21.676], [-17.182, -1.93, 21.676], [-11.828, 2.463, 21.676], [-14.787, 1.731, 21.676], [-17.746, 0.998, 21.676], [-12.392, 5.391, 21.676], [-15.35, 4.659, 21.676]]}, "notes_on_the_results": {"warnings": ["To fit the cell, the film's area is enlarged by over 5%. The metal's surface energy is that strained film's. The comparison with measurements used unstrained ones, so it doesn't test this one.", "The work to part, the contact angle and any cap on the work of adhesion are the strained film's too. A thick film or a drop would shed the strain, and its values would need a less strained cell."]}, "run_times": ["search of a film's placings with PET-MAD (152 atoms): 79 s on 16 vCPUs (AMD EPYC).", "r²SCAN+rVV10 relaxation of a slab, 5 runs (44 to 152 atoms): 50 to 580 s each on 16 vCPUs (AMD EPYC, Intel Xeon).", "r²SCAN+rVV10 relaxation of a metal's crystal and slab, 2 runs (8 atoms): 34 to 42 s each on 16 vCPUs (Intel Xeon)."]}